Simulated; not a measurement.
{"film": "Ir", "face": "Ir(211)", "precursor": "Ir(acac)(CO)2", "co_reactants": ["SiH4"], "abbreviations": {"Hacac": "acetylacetone (enol), C5H8O2", "acac": "acetylacetonate, C5H7O2"}, "about": "A calculated cycle of thermal atomic layer deposition (ALD), in growth on one face of the film itself, so it says nothing of nucleation on another material. Its values are calculated, and use a measurement only where they say so. The precursor and the process may never have been tried, and volatility wasn't calculated. * marks an adsorbed species, (g) a gas and (s) a solid. Formulas show which atoms are joined, and no multiple bonds.", "caveat": "In rev-vdW-DF2's tests of this slab with Cl, CO and an adatom, a finer k-mesh than the energies' moved an energy of adsorption by up to 0.008 eV (0.4%), a wider cell (where the site was the same) by 0.009 eV (0.5%), and more held layers by 0.02 eV (1.2%), where the percentages are of those energies' mean size.", "series": ["Thermal ALD on Ir(211) with SiH4, in which the metal's precursor changes", "Thermal ALD on Ir(211) from Ir(acac)(CO)2, in which the co-reactant changes", "Thermal ALD from Ir(acac)(CO)2 and SiH4, in which the film or its face changes"], "conditions": "Ir(acac)(CO)2 at 10 Pa for 2 s, then SiH4 at 100 Pa for 10 s, each followed by 5 s in vacuum.", "method": {"slab": "The slab was cut from the crystal at rev-vdW-DF2's lattice (a = 3.859 Å), and is 8.5 Å thick, with its lowest 50% of atoms held. It has (111) terraces three atoms wide, between (100) steps.", "dft": "Plane-wave PAW DFT in our DFT code. Each adsorbed fragment and each step was calculated alone on a slab about 11 to 14 Å wide. Learned potentials proposed poses and paths, and rev-vdW-DF2 gave the structures and the adsorbates' harmonic vibrations. r²SCAN+rVV10, optB88-vdW and RPBE are single points on those. optB88-vdW is close kin to rev-vdW-DF2, so their agreement shows little. RPBE has no dispersion, and can leave a molecule unbound on those structures, which acts as a false barrier to its landing, so its kinetics means little for bulky precursors.", "network": "The steps were listed by rule: the loss of each ligand, the scissions of small fragments, chosen transfers of H and of ligands, and the ways to volatile products. A step outside that list may be faster. A metal complex or silane that any of our cycles doses is taken only in the pose in which it lands, even where a step makes it on the face. Some have a form that is lower by 0.2 to about 2 eV, so such a step can be far too slow. A larger ligand breaks down only by the one or two routes that a rough search with the learned potential PET-MAD found easiest, and takes H in one order. That choice matters: for one Ru precursor, adding other cycles' carbon fragments cut the growth 7 to 600 times, and the precursor's own deposition thousands of times.", "rates": "Harmonic transition-state theory, on the adsorbates' own modes less a saddle's lowest, with those under 50 cm⁻¹ raised to that, and ideal gases with their full entropy. There's no tunnelling, and equivalent paths count once. Diffusion and a molecule's landing in its adsorbed state are assumed to have no barrier. An atom joins or leaves a solid, with no barrier, as a bare adatom. On a flat face a lone one usually lies well above the solid, so the last ligand may leave more easily at a real step or island. A metal atom can also do so with one of the face's O, as at a kink, and in a further run with one halogen. Either can give etching, which may or may not be real. Where DFT's layers of a compound film's own elements, or of Al or Zn, gather into islands, atoms also pass straight between those and the solids, which can speed etching as well as growth, though a step's values are a lone adatom's. Other atoms first have to leave theirs.", "simulation": "Our own mean-field rate equations, with 15 sites a nm² and nothing fitted to measurements, ran from the clean face for up to 100 cycles. Residues can go on building up for thousands, so even a growth that isn't marked as still changing may later fall, or stop. By-products never return, one with a metal, Si or B but no C or H leaves no faster than its vapour pressure in that functional allows (where it isn't also a reactant, and the calculated solids and 100 Pa of O2 can make it up; RPBE's is often many powers of ten above the others', and can give false etching), and the face keeps its structure. In a cycle, residues stay on top and block the face, and a solid that their chemical potentials favour is only noted. The precursor was also run by itself, on the steps that all its cycles on this face share, and once more with its metal's carbides, nitrides, oxides and phosphides free to grow and one atomic layer of the film within reach. Any carbon of its own can also become graphite, with no barrier, in a third such run, and in no other. In those three its own O, and its N except on a nitride, are crowded as its other fragments are. No other solid has a surface of its own, so the model can miss the growth of an oxide that ends a real window. The cycles ended sooner only where they repeated exactly, or were very slow to integrate. Any others are marked as still changing if their deposit varied by over 5% plus 0.005 atoms a nm² in the last 30, unless they swing. A swing's mean can depend on the time steps. Si or B that nothing takes up stays adsorbed, so its dose limits itself by assumption. Bare foreign adatoms that are under 1e-20 a site name no solid, unless the face also holds islands of them, or bare carbon chains.", "crowding": "A fragment's binding weakens as in DFT's layers of it, or of one with the same two or more atoms other than H, and steeply beyond the densest, which a small cell can make too sharp for a large ligand. Any other, and NH3, is raised by the layer's spreading pressure times its van der Waals footprint, and if it's volatile by at most its binding. Any attraction in DFT's layers is left out, unless single atoms gather into islands. A gas with a calculated vapour pressure counts as volatile above 1e-4 Pa, a sharp switch that can itself start or stop the growth. Only this cycle's own layers lend their curves, so another cycle on this face may crowd the same fragment differently. A molecule that may lie on top of the layer takes almost no room, so one that evaporates slowly can pile up past a layer. A metal complex's saddle is raised as its reactants are, and any other by the mean of its two sides. There are no hydrogen bonds between unlike species, so NH3 and H2O are hindered too much. In 5678 of our rev-vdW-DF2 calculations of a fragment or a saddle in a layer of another, made after this rule was chosen, the mean rise was 0.52 eV, and 0.80 eV by this rule, whose mean error was 0.50 eV (77% of the rises' mean size). 40% of those layers were of O, CO, Cl or F, and 75% on pure metals. A full layer can jam, since a step's products need their whole size in it, which can give a false lack of growth. Growth can be very sensitive to those sizes: making one residue 7% smaller cut one cycle's a hundredfold, and giving fragments that differ only in H their own sizes, in place of one, moved some onsets by over 200 K, in several functionals alike. The model also assumes that H crowds only H, that bare metal atoms crowd only each other, that a co-reactant's own O, N, halogen, Si, B, Al or Zn species crowd only each other (but for O beside a halide or oxide precursor), and that all the rest crowd each other. In DFT's layers those groups do crowd each other. The assumption stands in for a real layer's defects and for reactions on top of it, so the groups' amounts can add up to more than a real face holds. One further run has a single group. Where a layer was calculated in two cells, and its lone fragment binds more strongly in the wider one than in the narrower, that gain is left out, as is any smaller repulsion."}, "checks_against_measurements": ["This model missed our pass mark against published processes (70% of each outcome right, and temperatures within 50 K, better than guessing their median and 75% in order). So did an earlier version, whose cases guided its changes. It ran at its own doses, on flat faces, and is fitted to no case, but wasn't built blind to any. Growth counted, self-limited or not, at any temperature that the paper tried, unless one foreign solid stayed favoured. The figures are rev-vdW-DF2's. Its new cases are too few for a pass. Of 6 processes that grew the metal, it grew it in 3, but all of those are just old cases with one more dose. In 6 that grew an oxide or a nitride, it grew no metal, but nothing else either. For 7 precursors, its temperatures of decomposition were a mean 219 K from the published ones (42% of the absolute temperature; +162 K with its sign), or 120 K (23%; +40 K) if their carbon can become graphite, against 85 K for guessing their median. Many of the published ones are only upper bounds, and one is disputed. On the old cases, which are no test of the changes, it grew the metal in 19 of the 24 that did (RPBE in 4, and rev-vdW-DF2 in 2 if every adsorbate crowds every other), and wrongly in 3 of the 11 that didn't. It was off by 78 K (16%; +58 K) in 18 lowest reported temperatures of growth, against 47 K for guessing, and by 267 K (50%; +255 K) in 8 of decomposition, or 126 K (24%; +37 K) with graphite, against 86 K. Temperatures outside 50 to 650 °C count as those ends, and without graphite 9 of the 15 precursors didn't decompose below 650 °C. Most of the processes that grew the metal burn the ligands of Ru, Rh or Ir, and none confirms the model's growth from a chloride, or of a silicide or an aluminide.", "Against the tabulated enthalpies of 26 whole reactions of 12 precursors (halides, carbonyls and RuO₄), for each molecule of precursor, the mean absolute error was 1.57 eV (47% of the mean size) in rev-vdW-DF2, 1.59 (47%) in r²SCAN+rVV10, 1.94 (57%) in optB88-vdW and 1.76 (52%) in RPBE. Every one was too far uphill in every method, so the methods' spread doesn't show this error. VASP repeated three of them in all but RPBE, and was a further 0.05 to 0.36 eV uphill (2% to 13% of the error). In rev-vdW-DF2, 93 differences between them of over 0.3 eV (5.1 on average) were 15% off, and 95% had the right sign. So rev-vdW-DF2 missed our pass mark (0.5 eV and 15%). For 3 that burn two precursors' ligands, the mean absolute error was 5.53 eV (8.9% of the mean size) in rev-vdW-DF2, 4.46 (7.1%) in r²SCAN+rVV10, 5.67 (9.1%) in optB88-vdW and 4.88 (7.8%) in RPBE. So rev-vdW-DF2 missed our pass mark (the same).", "Against 15 barriers of small molecules on Ru, Rh, Ir and NiAl, derived from measurements (three are those of functionals that match molecular beams, one of them RPBE), the mean absolute error was 0.41 eV (46% of the mean size) in rev-vdW-DF2, 0.50 (55%) in r²SCAN+rVV10, 0.35 (39%) in optB88-vdW and 0.16 (18%) in RPBE. On average rev-vdW-DF2 put the 7 from the gas 0.56 eV (77%) too low, the 5 splittings on the surface 0.29 eV (31%) too low and the 3 recombinations 0.28 eV (22%) too high. In rev-vdW-DF2, 29 differences between them of over 0.2 eV (0.87 on average) were 58% off, and 86% had the right sign. So rev-vdW-DF2 missed our pass mark (0.2 eV and 25%, with differences under 50% off and 85% right in sign). RPBE met it. Trends between faces are barely tested. No measured case had a halogen, a precursor or a large ligand, or was on Mo or a silicide.", "Against 9 binding energies of H, O and small molecules on Ru, Rh and Ir, derived from measurements, the mean absolute error was 0.33 eV (29% of the mean size) in rev-vdW-DF2, 0.49 (43%) in r²SCAN+rVV10, 0.33 (29%) in optB88-vdW and 0.29 (25%) in RPBE. In rev-vdW-DF2, all of them were too strong. RPBE's error is mostly that of NH₃ and two alkanes, which it binds too weakly or not at all. In rev-vdW-DF2, 7 differences between them of over 0.2 eV (0.61 on average) were 25% off, and 100% had the right sign. So rev-vdW-DF2 missed our pass mark (0.2 eV and 25%, with differences under 50% off and 85% right in sign). Trends between faces are barely tested. No measured case had a halogen, a precursor or a large ligand, or was on Mo or a compound."], "this_network": {"fragments": 69, "steps": {"with a saddle": 93, "with no saddle on their lowest proposed path": 3, "with an estimated top": 1, "dropped, since a fragment of theirs falls apart by itself": 2}, "layers": 13}, "how_steps_are_given": "Each functional's list is the reaction energy and the barrier (electronic, in eV), and log10 of the rate constant per second at 200, 300 and 400 °C. All are for the bare face, and count from reactants that lie apart, so crowding changes them. A rate is the constant times each reactant's coverage, and a landing's is for one site at its dose's pressure. The bonds and the prefactor are rev-vdW-DF2's, and the prefactor goes with the electronic barrier at 300 °C. The lists of fastest steps rank only scissions, chosen transfers and desorption, and not additions or most other reverse steps, which may be faster.", "cycle": {"simulation": "rev-vdW-DF2's at 400 °C", "outcome": "no growth of Ir, with solid SiC favoured", "route": "A closed route for one unit of film, which doesn't run at any useful rate. It's pieced together from the commonest steps in any of that simulation's cycles, with a preference for taking up a co-reactant and for ordinary by-products.", "net": {"reaction": "Ir(acac)(CO)2(g) + 1/2 SiH4(g) → Ir(s) + 1/2 SiH3OC(CH3)(CHC(CH3)(O))(g) + 2 CHCOH(g) + 1/2 CO2(g)", "electronic energy, and free energy at 200, 300 and 400 °C with each gas at 1 bar, in eV": {"rev-vdW-DF2": [4.82, 3.46, 3.2, 2.93], "r²SCAN+rVV10": [5.05, 3.69, 3.42, 3.16], "optB88-vdW": [4.99, 3.62, 3.36, 3.09], "RPBE": [5.02, 3.65, 3.39, 3.12]}, "agreement": "The functionals agree on the sign at 300 °C, where they differ by up to 0.22 eV, or 7% of its mean size.", "by_other_methods": {"about": "Enthalpy at 298 K, partly from measurement. The gases and the solid's free atoms are in each method, in Gaussians, with rev-vdW-DF2's vibrations. The atoms condense by their elements' measured enthalpies of sublimation (CRC Handbook, 2000), and a compound forms from its elements in rev-vdW-DF2. It has no spin–orbit coupling, whose lowering of a heavy atom would put deposition further downhill. No rate or simulation uses it. Against the tabulated enthalpies of 12 reductions of gaseous halides and oxides by H₂, the mean absolute error was 0.46 eV (20% of the mean size) in ωB97M-V, 0.55 (23%) in ωB97M(2) and 0.35 (15%) in CCSD(T). So ωB97M-V missed our pass mark (0.5 eV and 15%). On the 26 reactions by which the slabs' methods were checked, the mean absolute error was 0.72 eV (21% of the mean size) in ωB97M-V, 0.85 (25%) in ωB97M(2) and 0.32 (9.4%) in CCSD(T). On the 3 that burn ligands, the mean absolute error was 1.68 eV (2.7% of the mean size) in ωB97M-V, 1.68 (2.7%) in ωB97M(2) and 0.32 (2.1%) in CCSD(T) (on the 1 that gave a value). No scored case had Rh or Ir.", "enthalpy_at_25_°C_eV": {"CCSD(T)": 4.9, "ωB97M-V": 4.52, "ωB97M(2)": 5.38}}}, "doses": [{"dose": "Ir(acac)(CO)2", "sum": "Ir(acac)(CO)2(g) + 1/2 Si* + 2 H* → Ir(s) + 1/2 SiH3OC(CH3)(CHC(CH3)(O))(g) + 2 CHCOH(g) + 1/2 CO2(g)", "steps": [{"step": "Ir(acac)(CO)2(g) → Ir(acac)(CO)2*", "rev-vdW-DF2": [-4.36, 0.0, 3.6, 3.6, 3.6], "r²SCAN+rVV10": [-5.1, 0.0, 3.6, 3.6, 3.6], "optB88-vdW": [-4.24, 0.0, 3.6, 3.6, 3.6], "RPBE": [-1.97, 0.0, 3.6, 3.6, 3.6]}, {"step": "Ir(acac)(CO)2* → Ir(CO)2* + acac*", "rev-vdW-DF2": [-0.71, 0.06, 12.4, 12.5, 12.5], "r²SCAN+rVV10": [-0.69, 0.1, 11.9, 12.1, 12.2], "optB88-vdW": [-0.63, 0.04, 12.6, 12.7, 12.7], "RPBE": [-1.01, 0.0, 13.0, 13.1, 13.1], "bonds_at_the_saddle": "Ir–O 2.85 Å", "log10_prefactor": 13.0}, {"step": "acac* → CH3C(O)CC(CH3)O* + H*", "times": "1/2", "rev-vdW-DF2": [-0.38, 0.55, 8.3, 9.2, 9.8], "r²SCAN+rVV10": [-0.44, 0.57, 8.1, 9.0, 9.7], "optB88-vdW": [-0.37, 0.57, 8.2, 9.1, 9.7], "RPBE": [-0.48, 0.51, 8.8, 9.6, 10.1], "bonds_at_the_saddle": "C–H 1.49 Å", "log10_prefactor": 14.1}, {"step": "CH3C(O)CC(CH3)O* → CH3C(O)CC(CH2)O* + H*", "times": "1/2", "rev-vdW-DF2": [-0.12, 0.86, 4.5, 5.8, 6.7], "r²SCAN+rVV10": [-0.32, 0.89, 4.1, 5.5, 6.5], "optB88-vdW": [0.01, 0.89, 4.2, 5.6, 6.6], "RPBE": [0.61, 1.15, 1.4, 3.2, 4.6], "bonds_at_the_saddle": "C–H 1.93 Å", "log10_prefactor": 13.4}, {"step": "CH3C(O)CC(CH2)O* → CH3C(O)CC(CH)O* + H*", "times": "1/2", "rev-vdW-DF2": [-0.3, 0.63, 7.4, 8.3, 9.0], "r²SCAN+rVV10": [-0.48, 0.54, 8.4, 9.1, 9.7], "optB88-vdW": [-0.16, 0.77, 5.9, 7.1, 8.0], "RPBE": [-0.13, 0.81, 5.5, 6.8, 7.7], "bonds_at_the_saddle": "C–H 1.43 Å", "log10_prefactor": 13.9}, {"step": "CH3C(O)CC(CH)O* → CH2C(O)CC(CH)O* + H*", "times": "1/2", "rev-vdW-DF2": [-0.44, 0.71, 6.0, 7.1, 7.9], "r²SCAN+rVV10": [-0.49, 0.65, 6.6, 7.6, 8.3], "optB88-vdW": [-0.41, 0.79, 5.1, 6.3, 7.2], "RPBE": [-0.4, 0.91, 3.8, 5.3, 6.3], "bonds_at_the_saddle": "C–H 1.37 Å", "log10_prefactor": 13.3}, {"step": "CH2C(O)CC(CH)O* → CH2C(O)CCO* + CH*", "times": "1/2", "rev-vdW-DF2": [-0.09, 1.33, 0.4, 2.8, 4.5], "r²SCAN+rVV10": [-0.07, 1.38, -0.2, 2.3, 4.1], "optB88-vdW": [-0.05, 1.35, 0.2, 2.6, 4.3], "RPBE": [-0.26, 1.31, 0.6, 3.0, 4.6], "bonds_at_the_saddle": "C–C 2.25 Å", "log10_prefactor": 14.5}, {"step": "CH2C(O)CCO* → CHC(O)CCO* + H*", "times": "1/2", "rev-vdW-DF2": [-0.11, 0.64, 8.2, 9.2, 9.9], "r²SCAN+rVV10": [-0.22, 0.67, 7.8, 8.9, 9.6], "optB88-vdW": [-0.02, 0.67, 7.8, 8.9, 9.6], "RPBE": [-0.21, 0.47, 10.0, 10.7, 11.2], "bonds_at_the_saddle": "C–H 1.48 Å", "log10_prefactor": 14.8}, {"step": "CHC(O)CCO* → CHC(C)O* + CO*", "times": "1/2", "rev-vdW-DF2": [-1.73, 0.51, 8.3, 9.2, 9.9], "r²SCAN+rVV10": [-1.87, 0.59, 7.5, 8.5, 9.3], "optB88-vdW": [-1.75, 0.46, 8.8, 9.6, 10.2], "RPBE": [-2.02, 0.45, 9.0, 9.8, 10.3], "bonds_at_the_saddle": "C–C 1.93 Å", "log10_prefactor": 13.7}, {"step": "Ir(CO)2* → Ir(CO)* + CO*", "rev-vdW-DF2": [-0.34, 0.08, 12.1, 12.2, 12.3], "r²SCAN+rVV10": [-0.41, 0.05, 12.3, 12.4, 12.5], "optB88-vdW": [-0.35, 0.06, 12.2, 12.3, 12.4], "RPBE": [-0.48, 0.05, 12.4, 12.5, 12.5], "bonds_at_the_saddle": "Ir–C 2.37 Å", "log10_prefactor": 12.9}, {"step": "CHC(C)O* → CCO* + CH*", "times": "1/2", "rev-vdW-DF2": [-0.02, 0.92, 4.3, 5.9, 7.1], "r²SCAN+rVV10": [-0.06, 0.97, 3.8, 5.5, 6.7], "optB88-vdW": [0.04, 0.9, 4.4, 6.1, 7.2], "RPBE": [0.0, 0.91, 4.3, 5.9, 7.1], "bonds_at_the_saddle": "C–C 2.20 Å", "log10_prefactor": 14.0}, {"step": "Ir(CO)* → Ir* + CO*", "rev-vdW-DF2": [-0.03, 0.45, 8.0, 8.8, 9.3], "r²SCAN+rVV10": [-0.07, 0.46, 7.9, 8.7, 9.3], "optB88-vdW": [-0.03, 0.46, 7.8, 8.6, 9.2], "RPBE": [-0.01, 0.52, 7.1, 8.1, 8.8], "bonds_at_the_saddle": "Ir–C 2.41 Å", "log10_prefactor": 12.7}, {"step": "CO* → C* + O*", "times": "1/2", "rev-vdW-DF2": [0.77, 2.07, -9.9, -6.1, -3.5], "r²SCAN+rVV10": [0.7, 2.1, -10.2, -6.4, -3.7], "optB88-vdW": [0.83, 2.17, -11.0, -7.0, -4.3], "RPBE": [1.08, 2.54, -14.8, -10.2, -7.0], "bonds_at_the_saddle": "C–O 1.97 Å", "log10_prefactor": 12.1}, {"step": "CO* + O* → CO2*", "times": "1/2", "rev-vdW-DF2": [1.27, 1.66, -5.4, -2.3, -0.1], "r²SCAN+rVV10": [1.4, 1.81, -7.0, -3.6, -1.3], "optB88-vdW": [1.28, 1.67, -5.5, -2.4, -0.2], "RPBE": [1.3, 1.84, -7.3, -3.9, -1.5], "bonds_at_the_saddle": "C–O 1.68 Å", "log10_prefactor": 12.3}, {"step": "CO2* → CO2(g)", "times": "1/2", "rev-vdW-DF2": [0.62, 0.62, 9.2, 10.3, 11.0], "r²SCAN+rVV10": [0.79, 0.79, 7.4, 8.8, 9.7], "optB88-vdW": [0.61, 0.61, 9.3, 10.3, 11.1], "RPBE": [0.07, 0.07, 13.0, 13.1, 13.1], "log10_prefactor": 15.7}, {"step": "CH* → C* + H*", "rev-vdW-DF2": [0.05, 0.94, 4.4, 6.0, 7.1], "r²SCAN+rVV10": [-0.08, 0.89, 4.9, 6.4, 7.4], "optB88-vdW": [0.09, 0.99, 3.9, 5.5, 6.7], "RPBE": [0.12, 0.99, 3.9, 5.5, 6.7], "bonds_at_the_saddle": "C–H 1.51 Å", "log10_prefactor": 14.2}, {"step": "CO* + C* → CCO*", "times": "3/2", "rev-vdW-DF2": [1.06, 1.41, -2.2, 0.4, 2.2], "r²SCAN+rVV10": [1.23, 1.54, -3.7, -0.8, 1.2], "optB88-vdW": [1.14, 1.45, -2.6, 0.0, 1.9], "RPBE": [1.28, 1.42, -2.4, 0.2, 2.1], "bonds_at_the_saddle": "C–C 1.76 Å", "log10_prefactor": 12.7}, {"step": "CCO* + H* → CCOH*", "times": "2", "rev-vdW-DF2": [0.12, 1.27, -0.6, 1.8, 3.4], "r²SCAN+rVV10": [0.18, 1.36, -1.5, 1.0, 2.7], "optB88-vdW": [0.14, 1.26, -0.4, 1.9, 3.5], "RPBE": [0.16, 1.4, -1.9, 0.7, 2.4], "bonds_at_the_saddle": "O–H 1.39 Å", "log10_prefactor": 13.0}, {"step": "CCOH* + H* → CHCOH*", "times": "2", "rev-vdW-DF2": [0.2, 0.83, 4.3, 5.8, 6.9], "r²SCAN+rVV10": [0.22, 0.88, 3.7, 5.3, 6.5], "optB88-vdW": [0.13, 0.83, 4.3, 5.8, 6.9], "RPBE": [0.27, 0.85, 4.1, 5.7, 6.8], "bonds_at_the_saddle": "C–H 1.51 Å", "log10_prefactor": 13.1}, {"step": "CHCOH* → CHCOH(g)", "times": "2", "rev-vdW-DF2": [4.09, 4.09, -24.2, -16.7, -11.5], "r²SCAN+rVV10": [4.55, 4.55, -29.1, -20.8, -15.0], "optB88-vdW": [3.9, 3.9, -22.2, -15.1, -10.1], "RPBE": [3.06, 3.06, -13.3, -7.7, -3.9], "log10_prefactor": 19.2}, {"step": "Si* + H* → SiH*", "times": "1/2", "rev-vdW-DF2": [0.36, 0.62, 6.4, 7.6, 8.4], "r²SCAN+rVV10": [0.36, 0.65, 6.1, 7.3, 8.2], "optB88-vdW": [0.31, 0.59, 6.7, 7.8, 8.6], "RPBE": [0.31, 0.6, 6.6, 7.7, 8.5], "bonds_at_the_saddle": "Si–H 1.59 Å", "log10_prefactor": 13.0}, {"step": "acac* + SiH* → SiHOC(CH3)(CHC(CH3)(O))*", "times": "1/2", "rev-vdW-DF2": [0.57, 1.09, 1.3, 3.3, 4.7], "r²SCAN+rVV10": [0.69, 1.25, -0.4, 1.9, 3.5], "optB88-vdW": [0.43, 1.0, 2.2, 4.1, 5.4], "RPBE": [0.79, 1.3, -1.0, 1.4, 3.1], "bonds_at_the_saddle": "O–Si 2.16 Å", "log10_prefactor": 12.9}, {"step": "SiHOC(CH3)(CHC(CH3)(O))* + 2 H* → SiH3OC(CH3)(CHC(CH3)(O))*, with no saddle by assumption", "times": "1/2", "note": "Many starts of SiH3OC(CH3)(CHC(CH3)(O))* fell apart as they relaxed on the learned potential PET-MAD, so the simulation lets it split and rejoin with no saddle, beside any path that has one. DFT didn't test that.", "reaction_energy_eV": {"rev-vdW-DF2": 2.98, "r²SCAN+rVV10": 3.36, "optB88-vdW": 2.75, "RPBE": 2.8}}, {"step": "SiH3OC(CH3)(CHC(CH3)(O))* → SiH3OC(CH3)(CHC(CH3)(O))(g)", "times": "1/2", "rev-vdW-DF2": [2.82, 2.82, -10.5, -5.3, -1.8], "r²SCAN+rVV10": [3.33, 3.33, -15.9, -9.8, -5.6], "optB88-vdW": [2.8, 2.8, -10.3, -5.2, -1.6], "RPBE": [1.03, 1.03, 8.5, 10.4, 11.6], "log10_prefactor": 19.4}, {"step": "Ir* → Ir(s)", "reaction_energy_eV": {"rev-vdW-DF2": -0.52, "r²SCAN+rVV10": -0.51, "optB88-vdW": -0.49, "RPBE": -0.47}}]}, {"dose": "SiH4", "sum": "1/2 SiH4(g) → 1/2 Si* + 2 H*", "steps": [{"step": "SiH4(g) → SiH2* + 2 H*", "times": "1/2", "note": "No minimum was found for SiH4*, whose pieces stand for it.", "rev-vdW-DF2": [-3.43, 0.0, 5.2, 5.1, 5.1], "r²SCAN+rVV10": [-3.93, 0.0, 5.2, 5.1, 5.1], "optB88-vdW": [-3.25, 0.0, 5.2, 5.1, 5.1], "RPBE": [-2.74, 0.0, 5.2, 5.1, 5.1]}, {"step": "SiH2* → SiH* + H*", "times": "1/2", "rev-vdW-DF2": [-1.74, 0.06, 12.1, 12.2, 12.3], "r²SCAN+rVV10": [-2.03, 0.05, 12.3, 12.3, 12.4], "optB88-vdW": [-1.54, 0.11, 11.6, 11.8, 11.9], "RPBE": [-1.61, 0.14, 11.4, 11.6, 11.7], "bonds_at_the_saddle": "Si–H 1.55 Å", "log10_prefactor": 12.8}, {"step": "SiH* → Si* + H*", "times": "1/2", "rev-vdW-DF2": [-0.36, 0.26, 10.7, 11.1, 11.4], "r²SCAN+rVV10": [-0.36, 0.29, 10.4, 10.8, 11.2], "optB88-vdW": [-0.31, 0.29, 10.4, 10.9, 11.2], "RPBE": [-0.31, 0.3, 10.3, 10.8, 11.1], "bonds_at_the_saddle": "Si–H 1.59 Å", "log10_prefactor": 13.4}]}]}, "competing_reactions": {"fastest_steps_of_each_reactant_and_ligand": {"Ir(acac)(CO)2*": [{"step": "Ir(acac)(CO)2* → Ir(acac)(CO)* + CO*", "rev-vdW-DF2": [-0.58, 0.02, 12.5, 12.6, 12.6], "r²SCAN+rVV10": [-0.63, 0.0, 12.7, 12.7, 12.7], "optB88-vdW": [-0.56, 0.01, 12.7, 12.7, 12.7], "RPBE": [-0.76, 0.0, 12.9, 12.9, 12.9], "bonds_at_the_saddle": "Ir–C 2.34 Å", "log10_prefactor": 12.7}, {"step": "Ir(acac)(CO)2* → Ir(CO)2* + acac*", "values": "as above"}, {"step": "Ir(acac)(CO)2* → Ir(CH3C(O)CC(CH3)O)(CO)2* + H*", "rev-vdW-DF2": [-0.46, 1.04, 4.2, 5.9, 7.1], "r²SCAN+rVV10": [-0.48, 1.1, 3.5, 5.3, 6.6], "optB88-vdW": [-0.38, 1.12, 3.3, 5.2, 6.5], "RPBE": [-0.58, 0.93, 5.3, 6.8, 7.9], "bonds_at_the_saddle": "C–H 1.52 Å", "log10_prefactor": 15.0}, {"step": "Ir(acac)(CO)2* → Ir(acac)(CO)2(g)", "rev-vdW-DF2": [4.36, 4.36, -28.1, -20.1, -14.4], "r²SCAN+rVV10": [5.1, 5.1, -36.0, -26.6, -20.0], "optB88-vdW": [4.24, 4.24, -26.9, -19.1, -13.6], "RPBE": [1.97, 1.97, -2.7, 0.9, 3.4], "log10_prefactor": 18.3}], "acac*": [{"step": "acac* → CH3C(O)CC(CH3)O* + H*", "values": "as above"}, {"step": "acac* → CH3C(CH)O* + CH3CO*", "rev-vdW-DF2": [-0.55, 0.65, 6.5, 7.7, 8.5], "r²SCAN+rVV10": [-0.6, 0.68, 6.2, 7.4, 8.3], "optB88-vdW": [-0.56, 0.64, 6.7, 7.8, 8.6], "RPBE": [-0.72, 0.66, 6.5, 7.6, 8.5], "bonds_at_the_saddle": "C–C 2.10 Å", "log10_prefactor": 13.4}], "CO*": [{"step": "CO* → CO(g)", "rev-vdW-DF2": [2.45, 2.45, -9.7, -5.3, -2.3], "r²SCAN+rVV10": [2.71, 2.71, -12.5, -7.6, -4.2], "optB88-vdW": [2.4, 2.4, -9.1, -4.8, -1.9], "RPBE": [2.14, 2.14, -6.4, -2.6, 0.1], "log10_prefactor": 16.2}, {"step": "CO* → C* + O*", "values": "as above"}]}, "the_precursor_alone": {"about": "One dose and purge of the precursor on the clean face at 400 °C, in rev-vdW-DF2's simulation.", "gases_given_off_less_taken_up_per_nm2": {"CO(g)": 16, "H2(g)": 14, "Ir(acac)(CO)2(g)": -4.5, "CH2CO(g)": 1.8, "C2H2(g)": 0.34, "CH3CHO(g)": 0.13}, "left_on_each_nm2": {"C2*": 5.5}, "one_of_its_routes": "Ir(acac)(CO)2(g) → Ir(s) + 2 CH2CO(g) + 2 CO(g) + 3/2 H2(g) + 1/2 C2*", "steps": [{"step": "Ir(acac)(CO)2(g) → Ir(acac)(CO)2*", "values": "as above"}, {"step": "Ir(acac)(CO)2* → Ir(CO)2* + acac*", "values": "as above"}, {"step": "acac* → CH3C(CH)O* + CH3CO*", "values": "as above"}, {"step": "CH3C(CH)O* → CH3CO* + CH*", "rev-vdW-DF2": [-0.5, 1.0, 2.5, 4.3, 5.5], "r²SCAN+rVV10": [-0.59, 1.05, 2.0, 3.9, 5.2], "optB88-vdW": [-0.44, 1.09, 1.6, 3.5, 4.9], "RPBE": [-0.51, 1.11, 1.4, 3.4, 4.7], "bonds_at_the_saddle": "C–C 1.78 Å", "log10_prefactor": 13.1}, {"step": "Ir(CO)2* → Ir(CO)* + CO*", "values": "as above"}, {"step": "CH3CO* → CH2CO* + H*", "times": "2", "rev-vdW-DF2": [0.04, 1.0, 3.5, 5.1, 6.2], "r²SCAN+rVV10": [0.0, 0.93, 4.3, 5.7, 6.8], "optB88-vdW": [0.1, 1.11, 2.3, 4.1, 5.4], "RPBE": [0.13, 1.13, 2.2, 4.0, 5.3], "bonds_at_the_saddle": "C–H 1.49 Å", "log10_prefactor": 13.9}, {"step": "CH2CO* → CH2CO(g)", "times": "2", "rev-vdW-DF2": [2.22, 2.22, -6.1, -2.2, 0.6], "r²SCAN+rVV10": [2.44, 2.44, -8.5, -4.1, -1.1], "optB88-vdW": [2.17, 2.17, -5.6, -1.8, 0.9], "RPBE": [1.55, 1.55, 1.0, 3.7, 5.6], "log10_prefactor": 17.3}, {"step": "Ir(CO)* → Ir* + CO*", "values": "as above"}, {"step": "CO* → CO(g)", "times": "2", "values": "as above"}, {"step": "CH* → C* + H*", "times": "1/2", "values": "as above"}, {"step": "CH* + C* → CHC*", "times": "1/2", "rev-vdW-DF2": [-0.23, 1.12, 1.4, 3.5, 4.9], "r²SCAN+rVV10": [-0.16, 1.18, 0.8, 3.0, 4.5], "optB88-vdW": [-0.19, 1.12, 1.4, 3.4, 4.9], "RPBE": [-0.15, 1.17, 0.9, 3.0, 4.5], "bonds_at_the_saddle": "C–C 2.28 Å", "log10_prefactor": 13.3}, {"step": "CHC* → C2* + H*", "times": "1/2", "rev-vdW-DF2": [0.2, 1.07, 3.0, 4.9, 6.1], "r²SCAN+rVV10": [0.09, 1.04, 3.3, 5.1, 6.3], "optB88-vdW": [0.26, 1.13, 2.4, 4.3, 5.7], "RPBE": [0.26, 1.14, 2.4, 4.3, 5.6], "bonds_at_the_saddle": "C–H 1.53 Å", "log10_prefactor": 14.3}, {"step": "2 H* → H2*, with no saddle by assumption", "times": "3/2", "note": "Many starts of H2* fell apart as they relaxed on the learned potential PET-MAD, so the simulation lets it split and rejoin with no saddle, beside any path that has one. DFT didn't test that.", "reaction_energy_eV": {"rev-vdW-DF2": 1.48, "r²SCAN+rVV10": 1.76, "optB88-vdW": 1.35, "RPBE": 1.31}}, {"step": "H2* → H2(g)", "times": "3/2", "rev-vdW-DF2": [0.06, 0.06, 11.6, 11.6, 11.5], "r²SCAN+rVV10": [0.07, 0.07, 11.5, 11.5, 11.4], "optB88-vdW": [0.07, 0.07, 11.4, 11.4, 11.4], "RPBE": [-0.02, 0.0, 12.4, 12.2, 12.1], "log10_prefactor": 12.1}, {"step": "Ir* → Ir(s)", "values": "as above"}]}, "by_thermodynamics": {"about": "Each reactant's most favourable overall reaction by itself or with the film, whatever its rate, among the calculated solids and this network's gases, by rev-vdW-DF2's free energy at 300 °C.", "Ir(acac)(CO)2": {"reaction": "Ir(acac)(CO)2(g) → Ir(s) + 13/4 C(s) + 2 CO2(g) + 7/4 CH4(g)", "electronic energy, and free energy at 200, 300 and 400 °C with each gas at 1 bar, in eV": {"rev-vdW-DF2": [-2.57, -4.21, -4.52, -4.82], "r²SCAN+rVV10": [-2.59, -4.23, -4.54, -4.84], "optB88-vdW": [-2.44, -4.08, -4.39, -4.69], "RPBE": [-2.17, -3.81, -4.12, -4.43]}, "agreement": "The functionals agree on the sign at 300 °C, where they differ by up to 0.42 eV, or 10% of its mean size."}, "SiH4": {"reaction": "3 Ir(s) + SiH4(g) → Ir3Si(s) + 2 H2(g)", "electronic energy, and free energy at 200, 300 and 400 °C with each gas at 1 bar, in eV": {"rev-vdW-DF2": [-1.64, -2.15, -2.25, -2.35], "r²SCAN+rVV10": [-1.76, -2.28, -2.37, -2.47], "optB88-vdW": [-1.45, -1.97, -2.06, -2.16], "RPBE": [-1.46, -1.98, -2.08, -2.18]}, "agreement": "The functionals agree on the sign at 300 °C, where they differ by up to 0.31 eV, or 14% of its mean size."}}, "decomposition_in_the_gas": {"method": "Single points in Gaussian bases in our DFT code, on PBE0-D3(BJ) structures, for the single steps that a search with the learned potential OrbMol-v2 found likeliest. Saddles have transition-state theory's rates, and bonds that break without one a ceiling, from rejoining at every collision. The rates are for 10 Pa of the vapour in 100 Pa of N2, and are forward ones alone, so less is lost where the products rejoin. Surfaces, chains and routes of several steps aren't counted, and can be far faster. Against 5 measured rates of silanes' and aluminium alkyls' eliminations at high pressure, the rates were off by a mean factor of 18.1 in ωB97M-V, 19.8 in PBE0-D3(BJ) and 86.0 in r²SCAN-D4. As free-energy barriers, in ωB97M-V, 8 differences between them of over 0.2 eV (0.68 on average) were 29% off, and 100% had the right sign. So ωB97M-V missed our pass mark (tenfold, with differences under 50% off and 85% right in sign). No transition metal's rate was checked, nor the slowing at low pressure. These rates aren't in the simulation.", "Ir(acac)(CO)2": {"fastest_at_400_°C": "Ir(acac)(CO)2 → Ir(acac)(CO) + CO", "log10 of a ceiling on the calculated channels' forward rate per second at 200, 300 and 400 °C": {"ωB97M-V": [-11.7, -6.4, -2.7], "PBE0-D3(BJ)": [-14.8, -9.0, -5.0], "r²SCAN-D4": [-15.8, -9.8, -5.7], "ωB97M(2)": [-13.8, -8.1, -4.2], "CCSD(T)": [-12.9, -7.4, -3.6]}}, "SiH4": {"fastest_at_400_°C": "SiH4 → SiH2 + H2", "doubts": ["This molecule is one of the check's. At 837 °C and high pressure, ωB97M-V's rate for single molecules is 7.4 times too slow."], "log10 of the calculated channels' forward rate per second at 200, 300 and 400 °C": {"ωB97M-V": [-13.9, -9.4, -6.3], "PBE0-D3(BJ)": [-14.8, -10.2, -6.9], "r²SCAN-D4": [-15.2, -10.5, -7.2], "ωB97M(2)": [-14.9, -10.2, -7.0], "CCSD(T)": [-14.4, -9.8, -6.7]}}}}, "simulated_growth": {"about": "Simulated every 25 °C. Growth is the metal's atoms a nm² in the last cycle, and counts from 0.15. It's unlimited, as in chemical vapour deposition, if it's over 30 or if a dose of the precursor by itself still deposits over a quarter as much after 200 to 1,900 s of it, on the shared steps, which lack any traps or routes that this cycle's add. That deposit may then still be changing, by tenfold or more. What one reactant deposits otherwise is named at about that share, and etching is a net loss of the metal. Such rates assume an endless supply of gas. Self-limited growth needn't be saturated, since the cycle may clear the residues that stop a reactant by itself. A window is where growth is self-limited, the metal's share of the deposit is within 9 at.% of the film's, the precursor doesn't go on depositing with its residues, and no foreign solid is named. One is named only if it's favoured at the end of every dose (in unlimited growth, of the precursor's), among the elements and the incomplete set of compounds, nearly all binary, that were calculated. The face also has to hold over one atom a nm² of each of its foreign elements, even if only in whole ligands, so a solid may be favoured within a window too. Of several, the one that gains most for each of its atoms is named, though another may be more stable. All four functionals put every checked deposition from a halide, a carbonyl or RuO4 too far uphill, by about half of its enthalpy's mean size, so a lack of growth, or etching, may be false even where they agree.", "doubt": "In the model all sites are alike, and each fragment and top has the best place that was found, so on this face every site can act as the step's edge, and the terraces have no paths of their own. As the precursor lands, a ligand already lets go of much of its hold on the metal, so its binding includes that, and its first barriers aren't those of the whole molecule. Whether a search finds such a form is partly chance, and can make similar precursors' binding differ by over 2 eV. The precursor's carbon has no sink in the model's main runs, so any that stays shuts the face, and limits the growth by assumption. A lack of deposition by the precursor alone, or a window's upper end, is therefore no sign that it's stable. In the other limit, if its carbon can also become graphite with no barrier, which may be too easy, the precursor alone first goes on depositing at 200 °C in rev-vdW-DF2. Only bare C atoms and chains become graphite, so any other fragments can jam the face, and delay that by over 100 K.", "rev-vdW-DF2": {"outcomes": {"50 to 600 °C": "no growth of Ir, with solid SiC favoured", "625 to 650 °C": "unlimited growth, with solid SiC favoured"}, "°C": [100, 150, 200, 250, 300, 350, 400], "Ir in a cycle": [0, 0, 0, 0, 0, 0.0052, 0.01], "Ir from the precursor alone, with no sink for its carbon": [0, 0, 0, 0.0083, 0, 0.0052, 0.01], "Ir from the precursor alone, if its residues can form solids, and its carbon graphite, with no barrier": [0, 0.021, 5.5, 8.6, 17, 120, 1000], "C left in broken ligands by its first dose": [11, 19, 18, 14, 11, 11, 11], "at_400_°C_where_the_cycles_give_no_growth": {"left_on_each_nm2": {"Si*": 17, "C2*": 5.6}, "most_limiting_step": "C2H2* → C2H2(g), in the dose and purge of Ir(acac)(CO)2. Its barrier on the bare face is 3.42 eV. Made ten times faster both ways, it raises the growth a few cycles later from 0.01 to 3.1, the most of 20 tried that pile up no residue. Over the last 20 of 200 more cycles the mean growth is 3.1 with that haste, and 0.0093 without."}}, "r²SCAN+rVV10": {"outcomes": {"50 to 525 °C": "no growth of Ir, with solid SiC favoured", "550 to 650 °C": "unlimited growth, with solid SiC favoured"}, "°C": [100, 150, 200, 250, 300, 350, 400], "Ir in a cycle": [0.0091, 0, 0, 0.0097, 0, 0.0075, 0.018], "Ir from the precursor alone, with no sink for its carbon": [0.011, 0, 0, 0.0056, 0.016, 0.0093, 0.019], "Ir from the precursor alone, if its residues can form solids, and its carbon graphite, with no barrier": [0.012, 0, 0.024, 5.7, 9.2, 27, 180], "C left in broken ligands by its first dose": [9.6, 12, 19, 18, 14, 12, 13], "at_400_°C_where_the_cycles_give_no_growth": {"left_on_each_nm2": {"Si*": 17, "C2*": 6.8}, "most_limiting_step": "C2H2* → C2H2(g), in the dose and purge of Ir(acac)(CO)2. Its barrier on the bare face is 3.82 eV. Made ten times faster both ways, it raises the growth a few cycles later from 0.018 to 4.1, the most of 20 tried that pile up no residue. Over the last 20 of 200 more cycles the mean growth is 7.7 with that haste, and 0.018 without."}}, "optB88-vdW": {"outcomes": {"50 to 200 °C": "no growth of Ir, with solid SiC favoured", "225 to 650 °C": "unlimited growth, with solid SiC favoured"}, "°C": [100, 150, 200, 250, 300, 350, 400], "Ir in a cycle": [0, 0, 0.067, 0.32, 1.9, 8.1, 25], "Ir from the precursor alone, with no sink for its carbon": [0, 0, 0.028, 0.29, 2.6, 8.1, 25], "Ir from the precursor alone, if its residues can form solids, and its carbon graphite, with no barrier": [0, 0, 0.03, 8.1, 15, 42, 290], "still_changing_in_the_last_cycle": "200 °C", "C left in broken ligands by its first dose": [12, 20, 19, 13, 12, 11, 11], "at_200_°C_where_the_cycles_give_no_growth": {"left_on_each_nm2": {"Si*": 16, "CH3C(CH)O*": 3.6, "C2*": 1.2, "CHC*": 0.57}, "most_limiting_step": "None was confirmed. Making C2H2* → C2H2(g) ten times faster both ways raises the growth a few cycles later from 0.064 to 0.2, the most of 18 tried that pile up no residue, but that gain fades. Over the last 20 of 200 more cycles the mean growth is 0.051 with that haste, and 0.036 without. No other step was followed so long."}}, "RPBE": {"outcomes": {"50 to 100 °C": "no growth of Ir, with solid Ir3Si4 favoured", "125 °C": "no growth of Ir, with solid Ir4Si5 favoured", "150 to 475 °C": "no growth of Ir, with solid Ir3Si4 favoured", "500 °C": "no growth of Ir, with solid Ir3Si5 favoured", "525 °C": "no growth of Ir, with solid Ir3Si4 favoured", "550 to 575 °C": "no growth of Ir, with solid Ir3Si5 favoured", "600 °C": "no growth of Ir, with solid Ir3Si4 favoured", "625 °C": "no growth of Ir, with solid Ir3Si5 favoured", "650 °C": "no growth of Ir, with solid Ir3Si4 favoured"}, "°C": [100, 150, 200, 250, 300, 350, 400], "Ir in a cycle": [0, 0, 0, 0, 0, 0, 0], "Ir from the precursor alone, with no sink for its carbon": [0, 0, 0, 0, 0, 0, 0], "Ir from the precursor alone, if its residues can form solids, and its carbon graphite, with no barrier": [0, 0, 2.6, 7.0, 36, 780, 11000], "C left in broken ligands by its first dose": [8.7, 14, 15, 12, 11, 11, 11], "at_400_°C_where_the_cycles_give_no_growth": {"left_on_each_nm2": {"Si*": 16, "C2*": 5.5}, "most_limiting_step": "Ir(acac)(CO)2* → Ir(CO)2* + acac*, in the dose and purge of Ir(acac)(CO)2. Its barrier on the bare face is 0.00 eV. Made ten times faster both ways, it raises the growth a few cycles later from 0.00024 to 0.0015, the most of 23 tried that pile up no residue. Over the last 20 of 200 more cycles the mean growth is 0.0008 with that haste, and 0.00015 without."}}, "rev-vdW-DF2, if every adsorbate crowds every other": {"50 to 275 °C": "no growth of Ir, with solid C favoured", "300 to 650 °C": "no growth of Ir, with solid IrSi favoured"}}, "one_simulated_cycle": {"about": "Cycle 100 of rev-vdW-DF2's simulation at 400 °C, on each nm². Only the largest amounts are given.", "doses": [{"dose": "Ir(acac)(CO)2", "gases_given_off_less_taken_up": {"CO(g)": 0.037, "H2(g)": 0.019, "C2H2(g)": 0.013, "Ir(acac)(CO)2(g)": -0.01}, "left_after_its_purge": {"Si*": 17, "C2*": 5.6}}, {"dose": "SiH4", "gases_given_off_less_taken_up": {}, "left_after_its_purge": {"Si*": 17, "C2*": 5.6}}]}, "simulated_window_up_to_400_°C": {"rev-vdW-DF2": "none", "r²SCAN+rVV10": "none", "optB88-vdW": "none", "RPBE": "none", "agreement": "No functional has one.", "rev-vdW-DF2, if every adsorbate crowds every other": "none"}}